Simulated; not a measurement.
{"formula": "Cs2Ag2PuTe4", "space_group": "C2/m", "property": "magnetic ground state among collinear orders", "method": {"name": "r²SCAN+rVV10", "program": "dft", "known_error": "On compounds of Ce, Yb and the actinides in our tests, it told rightly whether a magnet has a net moment or is an antiferromagnet in 29 of 41, and gave moments to 30 of 43 that have no magnetic order."}, "notes": ["The moments are spins alone, and a site's is that within a sphere whose radius is about 0.4 of its atom's shortest bond.", "A label such as Te1 counts that element's sites, in the structure's order.", "The values with spin–orbit coupling rest on a further run, with no atom moved and the spins started along c. All the others leave it out. A small change in an actinide's spin doesn't show that the coupling matters little.", "A partly filled 5f shell has several states in r²SCAN, and a calculation can end in one that is up to 0.1 eV per atom above the lowest, with another gap and another ranking of the magnetic orders.", "The moments on plutonium are the spins alone, without the orbital moment, which opposes the spin and is usually as large or larger. The real moments on plutonium, and their order, may be quite different, or they may vanish. With five 5f electrons plutonium's real moment is about 1 μB at most, and with six it is zero, so a larger spin here doesn't mean a larger real moment.", "The ground state's band edges weren't searched for again with spin–orbit coupling, so its gap with that may be too wide. The ground state's two gaps alone don't show whether spin–orbit coupling has inverted the bands."], "caution": "Some of these results are doubtful; see the notes after them.", "structure": {"cell": {"a": 16.488, "b": 4.529, "c": 8.913, "beta": 108.64}, "sites": [["Cs", "4i", 0.1336, 0, 0.5675], ["Ag", "4i", 0.3171, 0, 0.0171], ["Pu", "2a", 0, 0, 0], ["Te", "4i", 0.1926, 0, 0.181], ["Te", "4i", 0.4854, 0, 0.228]], "relaxed_in": "r²SCAN+rVV10", "starting_structure": "a calculated one from the Alexandria database"}, "values": {"magnetic_order": "antiferromagnetic", "kind_of_order_is_decided_in_this_method": true, "net_moment_μB_per_formula_unit": 0.0, "site_moments_μB": {"Pu": [4.67, -4.67], "Te1": [0.08, -0.08]}, "with_spin_orbit": {"sizes_of_spin_moments_μB": {"Pu": 4.45}}, "without_it_on_the_same_k_points": {"sizes_of_spin_moments_μB": {"Pu": 4.67}}, "list_of_orders": [{"order": "the ground state's order (spins opposed in all of the Pu–Pu pairs at 4.53 Å, half at 8.55 Å and all at 8.91 Å)", "energy_meV_per_magnetic_atom": -18.0}, {"order": "spins opposed in all of the Pu–Pu pairs at 4.53 Å, half at 8.55 Å and none at 8.91 Å", "energy_meV_per_magnetic_atom": -17.8}, {"order": "spins opposed in none of the Pu–Pu pairs at 4.53 Å, all at 8.55 Å and all at 8.91 Å", "energy_meV_per_magnetic_atom": -7.5}, {"order": "spins opposed in none of the Pu–Pu pairs at 4.53 Å, all at 8.55 Å and none at 8.91 Å", "energy_meV_per_magnetic_atom": -6.8}, {"order": "parallel spins", "energy_meV_per_magnetic_atom": 0}]}, "ground_state": {"method": "r²SCAN+rVV10", "program": "dft", "energy_above_hull_meV_per_atom": 0}, "notes_on_the_results": {"notes": ["By their coarse meshes of k-points, the list's energies can be several meV off.", "Spins are opposed in all of the Pu–Pu pairs at 4.53 Å. The spins form alternating (1 1 −1) layers, 4.0 Å apart.", "This is the lowest state found from six collinear starts. The list's distances and energies, per Pu, are from rougher runs with fewer k-points, on the structure relaxed from parallel spins. With the two compared states relaxed and with the full k-points, this state lies 18.5 meV per Pu below parallel spins. The list leaves out further states, from −2.6 up.", "In r²SCAN+rVV10, a gap as narrow as this crystal's is often half the real one, or less."]}}